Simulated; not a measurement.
{"material": "amorphous SiO₂/largely crystalline HfO₂ with an oxide layer of Pm, at 3.6×10¹⁴ cations/cm²", "family": "thinner and thicker dipole layers between amorphous silica and largely crystalline hafnia", "design": {"dopant": "Pm", "codopant": null, "share": 50, "cations": 4}, "added_cations_1e14_per_cm2": {"Pm": 3.63}, "method": "Learned potentials made this structure. NEP89 quenched the two films, and PET-MAD relaxed them, and then, with every mass set to 25 u, melted the middle of the stack at 5000 K, held it at 3200 K for 4.5 ps, cooled it to 1400 K in 9 ps and then to 100 K, and relaxed it. r²SCAN in our DFT code at 500 eV (PAW, Γ point, dipole correction) then relaxed it for up to 12 steps, towards 0.12 eV/Å. Atoms tagged 0 stayed where the potentials put them, and those tagged 2 moved as one body. The undoped stacks' and crystalline oxides' values were calculated beforehand in our DFT code, with the same PAW files. A threshold shift is the vacuum step of a blank, which is the same stack with a layer of HfO₂, less this stack's. The learned potential is poor for open 4f shells, so it melted La in place of Pm, and only the DFT relaxation tells the two apart. There Pm is trivalent, with its 4f electrons held in the core, so their levels are left out of the gap. The blank's layer has as many cations as this one. What HSE06 adds to the blank is taken from a blank with eight. No cell was tested for whether bonds still join the silica to the hafnia.", "check_against_measurements": "At this dose the method failed its check. With La, Al and Y, mean shifts from the blank were 0.165 V off, where predicting no shift gives 0.166, though the three came out in the measured order. From the stack with no layer, which wasn't the check's zero, they were 0.05 V off. The measured values were interpolated or scaled from other doses, and the other elements and quantities are unchecked at this one. No measured shift was compared for Pm.", "limits": "There is no silicon channel, gate metal or fixed charge, and the layer was put at the interface by hand. The potentials have no explicit long-range electrostatics. PET-MAD's energies favour large dipoles more than r²SCAN's do, so it probably exaggerates differences between layers. The slab's free faces can set its gap. The melt's height is fixed by an assumed volume for each oxide, which the added thickness mostly repeats.", "note": "This is one small glass. Its step scatters from glass to glass by 0.6 to 1.2 V, depending on the layer, so only the mean of many is a prediction. A state's shares are as our DFT code divides it among the atoms, and another division would give other shares.", "caution": "Some of these results are doubtful; see the notes after them.", "zero_of_the_shifts": "The blank only adds HfO₂ to HfO₂, which should shift nothing, yet its vacuum step lies 0.21 ± 0.05 V from that of the stack with no layer, for an unknown cause. So the zero of these shifts is unsure by about that much, and those from the blank were mostly more negative than the measured ones.", "threshold_shift_of_all_cells_V": {"mean": -0.421, "standard_error": 0.082, "cells": 128, "mean_from_the_stack_with_no_layer": -0.207}, "r2SCAN": {"vacuum_step_hafnia_less_silica_eV": -1.978, "slab_gap_eV": 4.367, "highest_filled_state_shares": {"Si": 0.03, "O": 0.92, "Hf": 0.0, "Pm": 0.04}, "lowest_empty_state_shares": {"Si": 0.0, "O": 0.4, "Hf": 0.6, "Pm": 0.0}, "threshold_shift_V": 0.042, "largest_force_left_eV_per_angstrom": 0.086, "dopants": {"Pm": {"effective_coordination_number": 5.0, "oxygen_bond_angstrom": 2.36, "share_of_its_oxygens_on_Si": 0.5, "share_of_its_oxygens_on_Hf": 0.61}}, "Si_O_Si_bridges": 42, "oxygens_on_one_Si": 12, "O_O_bonds": 0}, "structure_from_the_learned_potentials": {"cell_angstrom": [10.5, 10.5, 28.0], "elements": "Si O O O O Si Si O O O Si O Si O O Si Si O Si Si O O O O O O O Si O O Si O O O O O O O Si O Si Si O O Si O Si O O O O Si O O O O Si O O O Si O O Si O O Si O O Si Si Si O Hf Hf O O O O O O O O Hf O Hf O O O O O Hf O Hf O Hf O O O O O Hf Hf O O Hf Hf O O O O O Hf Hf O O O O Hf Hf O O O O Hf Hf O O O O Hf Hf O O Hf Hf O Hf Hf O O O Hf O Pm O O O O Pm O Pm Pm O", "tags": "0000010110110111001010101011001011000011011001010110110111100001101001002212221211111122212121211221211122121112221111221221121112222221122122111111111111", "positions_angstrom": [[2.89, 8.423, 5.801], [7.888, 6.806, 6.149], [8.286, 2.009, 7.127], [9.665, 8.575, 5.653], [4.387, 8.602, 5.225], [7.124, 3.225, 14.64], [6.776, 9.222, 8.682], [4.116, 3.299, 9.833], [0.072, 4.918, 12.849], [8.072, 8.752, 7.818], [7.222, 9.82, 15.747], [0.4, 5.464, 10.269], [1.938, 3.24, 6.868], [7.271, 0.003, 9.533], [5.801, 9.441, 15.095], [9.456, 6.12, 9.864], [1.843, 8.073, 8.342], [3.144, 2.26, 6.388], [0.603, 8.65, 10.816], [1.388, 6.0, 6.343], [6.149, 2.024, 10.575], [4.971, 0.527, 5.636], [7.35, 8.553, 16.883], [1.742, 9.541, 5.444], [8.289, 5.666, 10.83], [8.966, 5.626, 8.337], [9.852, 7.726, 10.285], [8.877, 1.99, 12.368], [0.643, 9.047, 7.801], [0.4, 2.81, 6.564], [0.266, 1.199, 10.17], [2.182, 4.626, 6.105], [3.96, 8.072, 11.53], [7.857, 3.129, 13.061], [7.006, 9.18, 5.39], [5.868, 2.868, 6.08], [1.496, 6.551, 7.874], [10.315, 5.756, 6.045], [2.771, 7.589, 12.546], [6.132, 8.221, 9.822], [8.16, 8.385, 6.224], [6.727, 0.566, 10.957], [6.98, 3.265, 17.41], [10.125, 0.452, 6.173], [8.85, 5.644, 6.714], [1.867, 1.56, 10.177], [0.329, 9.528, 6.263], [1.914, 8.328, 9.889], [4.987, 1.571, 8.139], [9.757, 2.213, 10.992], [2.342, 6.062, 12.235], [9.874, 1.693, 7.145], [7.898, 0.736, 12.048], [5.627, 10.058, 11.596], [2.157, 7.042, 5.365], [6.375, 7.586, 12.464], [5.549, 8.406, 11.367], [2.014, 3.797, 11.237], [0.12, 10.193, 10.753], [5.635, 9.435, 7.555], [4.702, 1.822, 6.547], [6.578, 3.609, 8.441], [3.113, 8.473, 7.418], [1.156, 5.094, 11.657], [8.622, 9.948, 14.979], [1.97, 3.516, 8.453], [2.512, 3.047, 9.91], [10.328, 1.296, 8.63], [8.047, 4.34, 6.25], [5.486, 2.667, 9.248], [7.188, 3.207, 6.972], [5.518, 9.542, 5.942], [3.534, 2.115, 20.947], [0.033, 0.644, 22.34], [1.84, 7.398, 17.485], [7.029, 2.114, 20.951], [5.278, 4.602, 22.717], [5.284, 7.043, 22.768], [5.447, 5.875, 18.038], [5.285, 9.851, 22.713], [0.007, 3.367, 17.283], [8.897, 6.476, 15.134], [8.801, 8.689, 19.092], [3.627, 10.0, 18.547], [10.303, 0.834, 17.008], [0.104, 4.84, 18.661], [0.03, 4.642, 20.76], [0.028, 7.366, 20.954], [0.039, 9.893, 20.756], [5.339, 0.742, 18.652], [1.786, 9.848, 22.711], [5.254, 2.159, 17.187], [3.531, 4.643, 20.761], [3.584, 4.853, 18.528], [0.031, 2.117, 20.954], [6.946, 4.768, 18.71], [1.824, 8.696, 19.097], [3.532, 7.363, 20.957], [8.779, 4.602, 22.715], [3.19, 6.033, 16.788], [7.036, 7.362, 20.948], [10.424, 0.514, 14.98], [9.083, 7.292, 16.858], [0.338, 6.022, 16.923], [1.786, 1.79, 22.763], [3.534, 0.644, 22.338], [1.856, 2.152, 17.319], [8.778, 7.046, 22.775], [6.637, 4.769, 14.647], [3.578, 0.859, 16.81], [8.834, 3.518, 19.151], [3.538, 9.888, 20.756], [7.032, 5.896, 22.344], [8.78, 3.232, 21.242], [5.188, 3.521, 19.122], [1.845, 6.021, 18.978], [8.613, 5.898, 18.244], [1.326, 2.171, 15.365], [7.03, 0.646, 22.342], [8.781, 8.482, 21.239], [1.802, 3.501, 19.023], [1.779, 4.598, 22.716], [8.786, 9.855, 22.708], [8.544, 2.864, 15.491], [8.747, 2.204, 17.544], [1.781, 8.479, 21.239], [1.394, 9.871, 14.705], [1.794, 0.648, 18.668], [3.369, 7.826, 14.051], [5.279, 1.795, 22.77], [5.281, 3.234, 21.242], [5.284, 8.48, 21.241], [1.775, 7.04, 22.769], [7.032, 9.892, 20.759], [0.027, 5.894, 22.345], [7.034, 9.861, 18.681], [3.421, 8.699, 16.926], [1.782, 3.232, 21.24], [3.529, 5.894, 22.347], [5.902, 2.254, 15.155], [8.78, 1.795, 22.769], [7.033, 4.64, 20.76], [10.469, 10.01, 18.644], [7.134, 0.572, 16.857], [3.545, 10.186, 14.72], [1.328, 8.395, 12.264], [5.303, 8.765, 19.098], [3.567, 3.358, 17.126], [0.128, 8.61, 17.106], [4.999, 7.045, 15.87], [8.701, 0.714, 18.922], [0.012, 4.209, 14.981], [7.909, 6.005, 12.969], [10.016, 1.695, 13.451]]}, "structure_after_r2SCAN": {"cell_angstrom": [10.5, 10.5, 28.0], "elements": "Si O O O O Si Si O O O Si O Si O O Si Si O Si Si O O O O O O O Si O O Si O O O O O O O Si O Si Si O O Si O Si O O O O Si O O O O Si O O O Si O O Si O O Si O O Si Si Si O Hf Hf O O O O O O O O Hf O Hf O O O O O Hf O Hf O Hf O O O O O Hf Hf O O Hf Hf O O O O O Hf Hf O O O O Hf Hf O O O O Hf Hf O O O O Hf Hf O O Hf Hf O Hf Hf O O O Hf O Pm O O O O Pm O Pm Pm O", "tags": "0000010110110111001010101011001011000011011001010110110111100001101001002212221211111122212121211221211122121112221111221221121112222221122122111111111111", "positions_angstrom": [[2.89, 8.423, 5.801], [7.888, 6.806, 6.149], [8.286, 2.009, 7.127], [9.665, 8.575, 5.653], [4.387, 8.602, 5.225], [7.378, 3.463, 14.451], [6.776, 9.222, 8.682], [4.132, 3.323, 9.82], [0.151, 5.099, 12.698], [8.072, 8.752, 7.818], [7.705, 9.772, 15.376], [0.51, 5.518, 10.133], [1.938, 3.24, 6.868], [7.293, -0.007, 9.55], [6.294, 9.318, 14.746], [9.518, 6.109, 9.822], [1.843, 8.073, 8.342], [3.144, 2.26, 6.388], [0.613, 8.632, 10.83], [1.388, 6.0, 6.343], [6.119, 1.996, 10.579], [4.971, 0.527, 5.636], [7.861, 8.564, 16.555], [1.742, 9.541, 5.444], [8.391, 5.562, 10.774], [8.966, 5.626, 8.337], [9.84, 7.722, 10.322], [8.987, 2.159, 12.257], [0.643, 9.047, 7.801], [0.4, 2.81, 6.564], [0.331, 1.186, 10.138], [2.182, 4.626, 6.105], [3.998, 8.228, 11.531], [8.008, 3.372, 12.867], [7.006, 9.18, 5.39], [5.868, 2.868, 6.08], [1.496, 6.551, 7.874], [10.315, 5.756, 6.045], [2.834, 7.575, 12.484], [6.158, 8.22, 9.835], [8.16, 8.385, 6.224], [6.803, 0.59, 10.976], [7.391, 3.148, 17.201], [10.125, 0.452, 6.173], [8.85, 5.644, 6.714], [1.936, 1.522, 10.136], [0.329, 9.528, 6.263], [1.915, 8.335, 9.888], [4.987, 1.571, 8.139], [9.863, 2.284, 10.893], [2.525, 6.053, 12.029], [9.874, 1.693, 7.145], [7.99, 0.897, 12.029], [5.811, 10.023, 11.707], [2.157, 7.042, 5.365], [6.377, 7.461, 12.453], [5.619, 8.392, 11.385], [1.999, 3.761, 11.21], [0.17, 10.2, 10.796], [5.635, 9.435, 7.555], [4.702, 1.822, 6.547], [6.578, 3.609, 8.441], [3.113, 8.473, 7.418], [1.253, 5.152, 11.521], [9.102, 9.929, 14.595], [1.97, 3.516, 8.453], [2.538, 3.029, 9.886], [10.328, 1.296, 8.63], [8.047, 4.34, 6.25], [5.492, 2.665, 9.244], [7.188, 3.207, 6.972], [5.518, 9.542, 5.942], [3.994, 2.104, 20.572], [0.493, 0.633, 21.965], [2.311, 7.361, 17.077], [7.489, 2.103, 20.576], [5.738, 4.591, 22.342], [5.744, 7.032, 22.392], [5.927, 5.827, 17.577], [5.745, 9.84, 22.338], [0.435, 3.329, 16.954], [9.204, 6.498, 14.855], [9.284, 8.655, 18.719], [4.075, 9.961, 18.176], [10.748, 0.802, 16.604], [0.552, 4.825, 18.296], [0.49, 4.631, 20.384], [0.488, 7.355, 20.579], [0.499, 9.882, 20.38], [5.785, 0.701, 18.295], [2.246, 9.837, 22.336], [5.645, 2.151, 16.877], [3.991, 4.632, 20.386], [4.02, 4.836, 18.152], [0.491, 2.106, 20.578], [7.398, 4.756, 18.343], [2.293, 8.669, 18.709], [3.992, 7.352, 20.582], [9.239, 4.591, 22.34], [3.642, 5.973, 16.424], [7.496, 7.35, 20.573], [10.892, 0.546, 14.581], [9.538, 7.278, 16.551], [0.784, 5.978, 16.528], [2.246, 1.779, 22.388], [3.994, 0.633, 21.963], [2.274, 2.142, 16.934], [9.238, 7.035, 22.399], [6.781, 4.991, 14.498], [4.014, 0.816, 16.428], [9.294, 3.493, 18.796], [3.998, 9.877, 20.381], [7.492, 5.885, 21.969], [9.24, 3.221, 20.867], [5.598, 3.53, 18.77], [2.289, 6.014, 18.601], [9.086, 5.864, 17.92], [1.686, 2.266, 15.005], [7.491, 0.635, 21.967], [9.241, 8.471, 20.864], [2.253, 3.486, 18.652], [2.239, 4.587, 22.34], [9.246, 9.844, 22.332], [8.82, 3.241, 15.265], [9.18, 2.185, 17.199], [2.241, 8.468, 20.864], [1.925, 10.093, 14.102], [2.231, 0.628, 18.28], [3.494, 7.695, 13.981], [5.739, 1.784, 22.394], [5.741, 3.223, 20.867], [5.745, 8.469, 20.865], [2.235, 7.03, 22.394], [7.492, 9.881, 20.384], [0.487, 5.883, 21.97], [7.48, 9.841, 18.296], [3.894, 8.673, 16.56], [2.242, 3.221, 20.864], [3.989, 5.883, 21.972], [6.246, 2.399, 14.9], [9.24, 1.784, 22.394], [7.493, 4.628, 20.385], [10.935, 9.98, 18.253], [7.586, 0.554, 16.45], [4.057, 9.988, 14.507], [1.321, 8.266, 12.26], [5.767, 8.736, 18.732], [3.975, 3.33, 16.772], [0.615, 8.593, 16.704], [5.435, 6.849, 15.41], [9.161, 0.687, 18.55], [0.335, 4.174, 14.709], [8.132, 6.081, 12.829], [10.129, 1.929, 13.364]]}, "notes_on_the_results": {"known_limit": "Where our DFT code holds a lanthanide's 4f shell in the core, it uses pslibrary's PAW files with an added f projector. That projector was set by agreement with VASP, so a repeat in VASP isn't wholly independent. "}, "run_times": ["melt and quench of 2 cells with the learned potential PET-MAD, 64 runs (154 atoms): 2,827 to 5,290 s each on 4 vCPUs (AMD EPYC).", "r²SCAN relaxation in our DFT code, 128 runs (154 atoms): 116 to 854 s each on 16 vCPUs (AMD EPYC, Intel Xeon).", "HSE06 single point in our DFT code, 4 runs (154 atoms): 492 to 603 s each on 16 vCPUs (AMD EPYC)."]}